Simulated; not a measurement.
{"formula": "Sn3SbSe6", "space_group": "P2_1/m", "property": "plasma frequency and Fermi velocity", "method": {"name": "r²SCAN+rVV10", "program": "The DFT code and BoltzTraP2 26.3.1", "known_error": "In our tests on 28 metals, its plasma frequencies missed the measured ones by 13% in the median and were mostly too high, most of all in the magnets Fe and FeSn, at 1.7 and 2.6 times the measured."}, "notes": ["BoltzTraP2 interpolated the bands from 279 irreducible k-points. The sums over the Fermi surface are at 300 K, without spin–orbit coupling. The plasma frequency is Drude's, unscreened. All electrons are taken to have one mean free path λ, which isn't calculated. Correlations that make electrons heavier are left out."], "structure": {"cell": {"a": 10.097, "b": 3.952, "c": 13.768, "beta": 99.49}, "sites": [["Sn", "2e", 0.0653, 0.25, 0.2877], ["Sn", "2e", 0.4236, 0.25, 0.819], ["Sn", "2e", 0.6451, 0.25, 0.572], ["Sb", "2e", 0.8356, 0.25, 0.0484], ["Se", "2e", 0.3357, 0.25, 0.2882], ["Se", "2e", 0.3504, 0.25, 0.0095], ["Se", "2e", 0.3765, 0.25, 0.5687], ["Se", "2e", 0.765, 0.25, 0.239], ["Se", "2e", 0.9131, 0.25, 0.5726], ["Se", "2e", 0.9542, 0.25, 0.8699]], "relaxed_in": "r²SCAN+rVV10", "starting_structure": "a calculated one from the Alexandria database"}, "values": {"plasma_frequency_eV": 1.67, "rms_fermi_velocity_1e5_m_per_s": 3.26, "resistivity_times_mean_free_path_1e-16_ohm_m2": 60.7, "lowest_plasma_frequency_eV": 0.99, "highest_plasma_frequency_eV": 2.18, "resistivity_times_mean_free_path_along_best_axis_1e-16_ohm_m2": 37.2, "resistivity_times_mean_free_path_along_worst_axis_1e-16_ohm_m2": 155}, "ground_state": {"method": "r²SCAN+rVV10", "program": "dft", "energy_above_hull_meV_per_atom": 41, "magnetic_order": "none"}, "notes_on_the_results": {"notes": ["The plasma frequency is 2.18 eV along b, 1.63 at 3° from the normal to the ab plane and 0.99 at 3° from a, with a root mean square of 1.67. On their own k-mesh, these sums have 0.27 states per eV and atom at the Fermi level.", "The resistivity times λ is 37.2 × 10⁻¹⁶ Ω m² along b, 62.1 at 3° from c and 155 at 3° from the normal to the bc plane, with a harmonic mean of 60.7."]}, "run_times": {"this_property": ["r²SCAN+rVV10 single point with band energies, 5 runs (20 atoms, 84 k-points): from 23 s (bands at 44 k-points) to 76 s (bands at 320 k-points) on 16 vCPUs (AMD EPYC), summing to 4.1 min.", "BoltzTraP2, band interpolation and Boltzmann transport, 3 runs (20 atoms, 5 bands): from 2 s (44 irreducible k-points) to 2 s (279 irreducible k-points) on 4 vCPUs (Intel Xeon), summing to 6 s.", "Together these used 66 vCPU-minutes."]}}